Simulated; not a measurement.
{"formula": "Au3SiP7", "space_group": "P2_1/m", "property": "Mössbauer parameters", "of": {"nucleus": "197Au"}, "method": {"name": "r²SCAN", "program": "dft", "known_error": "Those of linear gold(I) were 11 to 38% too small, and those of square-planar gold(III) up to 1.9 mm/s off, most of all where the measured one is near zero."}, "notes": ["Spin–orbit coupling is left out, which can move the gradients at and beside Au. In our tests it moved some heavy elements' by next to nothing, and Bi's in Bi₂Se₃ by over half."], "caution": "The crystal's structure or ground state is in some doubt; see the notes after the results.", "values": {"sites": {"Au1": {"isomer_shift_mm_per_s": null, "quadrupole_splitting_mm_per_s": 2.02, "Vzz_1e21_V_per_m2": 19.0, "asymmetry": 0.06, "Vzz_axis": "towards a neighbouring P"}, "Au2": {"isomer_shift_mm_per_s": null, "quadrupole_splitting_mm_per_s": -1.36, "Vzz_1e21_V_per_m2": -12.3, "asymmetry": 0.5, "Vzz_axis": "towards a neighbouring P"}}}, "structure": {"cell": {"a": 6.201, "b": 10.879, "c": 6.236, "beta": 107.98}, "sites": [["Au", "2e", 0.0644, 0.25, 0.2916], ["Au", "4f", 0.3133, 0.6134, 0.7011], ["Si", "2e", 0.6973, 0.25, 0.9566], ["P", "2e", 0.2985, 0.25, 0.7185], ["P", "4f", 0.1678, 0.08, 0.8254], ["P", "4f", 0.2042, 0.6005, 0.2833], ["P", "4f", 0.2841, 0.0856, 0.1935]], "relaxed_in": "r²SCAN", "starting_structure": "a guess, made by putting other elements into another crystal's structure, and relaxing or resizing it with learned potentials"}, "ground_state": {"method": "r²SCAN", "program": "dft", "energy_above_hull_meV_per_atom": 31, "magnetic_order": "none"}, "notes_on_the_results": {"notes": ["The parameters are for atoms at rest. Velocities are for the γ ray of 77.3 keV. The splitting has the sign of eQVzz, for the ground level's tabulated quadrupole moment Q of +547 mb (Stone, IAEA, INDC(NDS)-0833, 2021). A site's number counts its element's sites in the structure's order.", "At Au1 the isomer shift comes out as +1.43 mm/s.", "At Au2 the isomer shift comes out as +1.01 mm/s.", "By Löwdin's projections in the DFT code, Au1's d orbitals hold 9.59 electrons, and dxy + dx²−y² − (dxz + dyz)/2 − dz² is +0.01, with z along the axis of Vzz; Au2's d orbitals hold 9.61 electrons, and dxy + dx²−y² − (dxz + dyz)/2 − dz² is +0.02, with z along the axis of Vzz. These counts move charge from anions to cations, so they compare only between sites with like neighbours, and to about 0.03 electron. A positive imbalance makes Vzz more positive, but uneven p orbitals, which aren't counted, often outweigh it.", "The isomer shift is against a source in Pt, from the density at the nucleus by a straight line that is fitted to the measured shifts of 12 sites. It misses those by nearly a fifth of their range, so the shift isn't given as a value.", "The remaining notes are on the crystal's structure and ground state.", "The ground state's bands, in r²SCAN, touch or overlap only slightly, and that functional can close a real gap."]}, "run_times": {"this_property": ["r²SCAN single point with electric field gradients (22 atoms, 500 k-points): 89 s on 16 vCPUs (Intel Xeon).", "r²SCAN single point with electric field gradients on a coarser k-mesh as a check (22 atoms, 256 k-points): 2.5 min on 4 vCPUs (Intel Xeon).", "r²SCAN single point (22 atoms, 256 k-points): 53 s on 16 vCPUs (AMD EPYC).", "Together these used 48 vCPU-minutes."]}}